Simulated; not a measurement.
{"formula": "IrAu2Sn4", "space_group": "C2/m", "property": "orbital make-up of the electronic states", "method": {"name": "r²SCAN, with Löwdin's projections of the states", "program": "our DFT code", "known_error": "In our tests on 61 crystals, our DFT code and VASP agreed within 0.05 eV on a centre and 1 point on a share nine times in ten, but another choice of orbitals often changes a share by 10 to 60% of itself, and typically moves a centre by 0.1 eV, or by 0.3 for an early metal's d and 0.7 for a metal's p."}, "notes": ["Our DFT code projects the states on free atoms' orbitals, made orthogonal by Löwdin's method, and our own script averages over energy, so counts and shares are approximate.", "A shell's centre is the mean energy of the middle 80% of its filled states, over all its element's atoms, and its marks are the means around their 10% and 90% points. Its count includes its share of the bonds, so a formally empty shell has one too.", "Energies are from the Fermi level, and states are counted down to −12 eV, or −17 for Sn 5s and Sn 5p. A shell may have gaps between its marks, so its centre is a mean and needn't be a level. Weight in a distant band can pull a mark far out, and the centre too.", "Densities of states are of both spins, and are converged to about 5%, except beside narrow peaks and in dips. Those at the Fermi level are averaged over about 0.1 eV, so beside a steep edge they take in its tail.", "The rest of the states lies in shells that aren't named, such as most elements' outer s, or in no orbital, as between the atoms. Most metals' empty p shells aren't projected on, so their neighbours' counts and shares take in part of that weight.", "These states are calculated without spin–orbit coupling, which would split Au 5d, Ir 5d and Sn 5p."], "values": {"filled_shells": {"Ir 5d": {"electrons_per_atom": 8.2, "centre_eV": -2.8, "lower_mark_eV": -5.4, "upper_mark_eV": -1.1}, "Au 5d": {"electrons_per_atom": 9.6, "centre_eV": -5.11, "lower_mark_eV": -6.3, "upper_mark_eV": -3.7}, "Sn 5s": {"electrons_per_atom": 1.6, "centre_eV": -7.25, "lower_mark_eV": -9.7, "upper_mark_eV": -2.2}, "Sn 5p": {"electrons_per_atom": 2.5, "centre_eV": -3.29, "lower_mark_eV": -7.2, "upper_mark_eV": -0.5}}, "states_at_the_fermi_level_per_eV_per_atom": 0.37, "mean_states_per_eV_per_atom_in_ranges_from_the_fermi_level": {"−1.5 to 0 eV": 0.49, "−0.3 to 0 eV": 0.41, "0 to 0.3 eV": 0.34, "0 to 1.5 eV": 0.34}, "shares_at_the_fermi_level_percent": {"Sn 5p": 58, "Ir 5d": 17, "Sn 5s": 10, "Au 5d": 7, "the rest": 8}, "states_at_the_fermi_level_per_eV_per_atom_of_its_element": {"Ir 5d": 0.44, "Au 5d": 0.091, "Sn 5s": 0.066, "Sn 5p": 0.37}}, "structure": {"cell": {"a": 13.004, "b": 4.148, "c": 6.806, "beta": 119.98}, "sites": [["Ir", "2a", 0, 0, 0], ["Au", "4i", 0.2587, 0, 0.2716], ["Sn", "4i", 0.1019, 0, 0.4539], ["Sn", "4i", 0.3813, 0, 0.0383]], "relaxed_in": "r²SCAN", "starting_structure": "a calculated one from the Alexandria database"}, "ground_state": {"method": "r²SCAN", "program": "our DFT code", "energy_above_hull_meV_per_atom": 31, "magnetic_order": "none"}, "notes_on_the_results": {"notes": ["Within 1.5 eV of the Fermi level the density of states, per eV and atom and averaged over about 0.1 eV, is highest (0.61) at the lower end of that range. Within 1.5 eV of the Fermi level it is lowest (0.28) at +0.85 eV."]}, "run_times": {"this_property": ["Our DFT code, r²SCAN single point with density of states (7 atoms, 486 k-points, 3,179-point k-mesh for the density of states): 60 s on 16 vCPUs (AMD EPYC)."]}}